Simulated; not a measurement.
{"formula": "SmYO2S", "space_group": "P3m1", "property": "band gap", "method": {"name": "HSE06, without phonons or spin–orbit coupling", "program": "our DFT code", "known_error": "In our tests on crystals other than halides to which it gave 4 to 6 eV, HSE06 missed 14 measured band gaps by 0.4 eV on average, nearly always too narrow, and 28 edges of absorption by as much, either way."}, "notes": ["Real 4f levels can lie within the gap, and absorb light below it.", "The remaining notes are on the crystal's structure and ground state.", "Sm is calculated as trivalent, with its 4f electrons held in the core, so their moment and levels are left out. Its PAW file is pslibrary's, regenerated with an added f projector that was set by agreement with VASP.", "Sm's empty 4f level may really lie below the conduction band, and narrow the gap."], "values": {"band_gap_eV": 4.06, "gap_type": "indirect", "valence_top_at": "A", "conduction_bottom_at": "K", "least_direct_gap_eV": 4.42, "least_direct_gap_at": "Γ"}, "structure": {"cell": {"a": 3.848, "c": 6.667}, "sites": [["Sm", "1a", 0, 0, 0], ["Y", "1b", "1/3", "2/3", 0.4354], ["O", "1a", 0, 0, 0.3519], ["O", "1b", "1/3", "2/3", 0.0942], ["S", "1c", "2/3", "1/3", 0.7133]], "relaxed_in": "r²SCAN", "starting_structure": "a calculated one from the Open Quantum Materials Database"}, "ground_state": {"method": "r²SCAN", "program": "our DFT code", "energy_above_hull_meV_per_atom": 6, "band_gap_eV": 3.34, "magnetic_order_without_4f_moments": "none"}, "run_times": {"this_property": ["Our DFT code, HSE06 single point with band energies (5 atoms, 75 k-points, bands at 3 k-points): 19 s on 16 vCPUs (Intel Xeon)."]}}